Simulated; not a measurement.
{"formula": "In2Te2Se", "space_group": "Cc", "property": "point defect", "of": {"defect": "interstitial H"}, "method": {"name": "r²SCAN+rVV10 supercell at one k-point, searched from several starting structures in PBEsol, corrected for its size, and set against HSE06's band edges", "program": "VASP 6.6.1, with our DFT code for the band edges and the permittivity, and pydefect 0.10.1 for the correction", "known_error": "Hydrogen's levels were 0.07 eV from measured ones on average in eight semiconductors; formation energies were 0.5 eV off for Schottky and Frenkel pairs, nearly all in halides, and a like calculation of neutral oxygen vacancies was 0.8 eV off."}, "notes": ["Charges from +1 to −3 were calculated, in a supercell of 50 atoms whose images lie 12.2 Å apart. There, at one mean-value k-point, away from Γ, VASP relaxed 17 defect structures with PBEsol, and then, with r²SCAN+rVV10, the best at each charge that the defect held. A relaxation stops, often at its first step in the second functional, once it is predicted to gain under 4 meV more in the first or 8 meV in the second, and that gain is counted. One that runs out of steps may have up to 50 meV left. The size correction (after Kumagai and Oba) uses a static permittivity of 10.8 to 15.1 by axis.", "H₂ is taken as no richer than at 1000 K and 1 bar, and all else is at 0 K.", "Only its likeliest places were calculated, so a lower one may have been missed. Only the nearest neighbours are listed, so longer bonds may be left out.", "The remaining notes are on the crystal's structure and ground state.", "The gap in r²SCAN+rVV10 is typically 20 to 30% too narrow, by our tests.", "With spin–orbit coupling a gap in r²SCAN+rVV10 is usually too narrow, so it needn't be nearer the real one than the gap without."], "caution": "Some of these results are doubtful; see the notes after them.", "structure": {"cell": {"a": 7.445, "b": 12.829, "c": 7.536, "beta": 109.44}, "sites": [["In", "4a", 0, 0.0895, 0], ["In", "4a", 0.046, 0.2575, 0.5094], ["Te", "4a", 0.1494, 0.2773, 0.9034], ["Te", "4a", 0.1939, 0.076, 0.3937], ["Se", "4a", 0.1397, 0.4185, 0.3629]], "relaxed_in": "r²SCAN+rVV10", "starting_structure": "a calculated one, made by putting other elements into a structure from the Materials Project or the Crystallography Open Database and relaxing it with the learned potential PET-OMat"}, "values": {"host_band_gap_eV": 1.69, "stable_charges": [1, -1], "transition_levels": [{"charges": "+1/-1", "above_valence_band_eV": 1.32, "below_conduction_band_eV": 0.36}], "formation_energy_with_fermi_level_at_valence_band_top_eV": {"+1": 0.19, "0": 1.84, "-1": 2.84, "-2": 5.06}, "formation_energy_with_fermi_level_in_mid_gap_eV": 1.04, "growth_for_these_energies": {"favours_the_defect": "most", "chemical_potentials_from_elements_at_0_K_eV": {"H": -0.71}, "in_equilibrium_with": ["H₂ gas at 1000 K and 1 bar"]}}, "ground_state": {"method": "r²SCAN+rVV10", "program": "our DFT code", "energy_above_hull_meV_per_atom": 11, "magnetic_order": "none"}, "notes_on_the_results": {"notes": ["Aligned by the mean electrostatic potential, HSE06's valence-band top lies 0.24 eV below r²SCAN+rVV10's, and its conduction-band bottom 0.16 eV above r²SCAN+rVV10's, whose gap is 1.28 eV with the supercell's settings. These values leave out spin–orbit coupling, which narrows the ground state's gap by 0.17 eV. Unless it is said below, a deep level stays put while those edges move, so its depth changes by that edge's shift.", "The level (+1/−1) takes more than one electron at once (negative U), and there the charge 0 lies 0.33 eV higher.", "At a charge of +1, it has 1 Se at 1.53 Å. At a charge of −1, it has 2 In at 1.90 to 2.01 Å.", "At a charge of −1 the defect can capture a hole from the valence-band top, which frees 1.00 eV. Its luminescence isn't settled, since with the atoms held the charge of 0 didn't stay on the defect, so these numbers are only for information. The atoms then rearrange, by 13.7 amu^½ Å in mass-weighted distance, and give 0.85 eV to phonons, so the emission peaks at 0.14 eV. Of that relaxation, 0.05 eV is the correction for the cell's size, mostly for the ions' polarisation beyond it. The motion and its forces are only those within the cell. An atom moves by 1.5 Å or more, so that distance is too long if a like site lies nearer. By the forces that set off that motion, the phonons' mean energy is 9 meV, and so the Huang–Rhys factor is 91. That makes the band 0.21 eV wide at half its height in the cold, and 0.50 eV at 300 K. The two states' parabolas cross 0.01 eV up, which is the classical barrier to capture without light. Any error in HSE06's gap passes into these energies. This capture is at the level (0/−1), 1.00 eV above the valence-band top and 0.69 eV below the conduction-band bottom. That isn't among the levels above, since the state at a charge of 0 misses being stable by 0.33 eV where it comes nearest. In that state, with one unpaired electron and 63% of the atoms' spin on one In, one Se and one Te, it has 1 Se at 1.48 Å.", "These numbers aren't settled, and are only for information. With the Fermi level at the valence-band top, the formation energy came out at 7.79 eV at a charge of −3."]}, "run_times": {"this_property": ["Our DFT code, r²SCAN single point, 2 runs (10 atoms): 18 s (3×3×3 k-mesh) and 29 s (5×5×5 k-mesh) on 4 vCPUs.", "Our DFT code, r²SCAN single point with band energies, 3 runs (10 atoms): from 8 s (3×3×3 k-mesh, bands at 5 k-points) to 52 s (3×3×3 k-mesh, bands at 76 k-points) on 4 vCPUs, summing to 79 s.", "Our DFT code, HSE06 single point with band energies (10 atoms, 60 k-points, bands at 3 k-points): 2.7 min on 32 vCPUs (Intel Xeon).", "Our DFT code, r²SCAN DFPT Γ-point phonons, permittivity and Born charges with their ground state (10 atoms, 84 k-points, 135-point k-mesh for the density and further k-points of its own for the field's response): 7.0 min on 4 vCPUs (AMD EPYC).", "pydefect, finite-size charge corrections, 20 runs: 2 to 3 s each on 4 vCPUs (AMD EPYC), summing to 51 s.", "Its runs, timed or not, include those on the perfect crystal, and any on an element, but not those behind its hull of competing phases."]}}